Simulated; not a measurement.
{"formula": "La12Fe6Ge", "space_group": "Im-3", "property": "magnetic ground state among collinear orders", "method": {"name": "r²SCAN", "program": "dft", "known_error": "On metals of V to Ni other than oxides and halides in our tests, it told rightly whether a magnet has a net moment or is an antiferromagnet in 82 of 96, made strong magnets' net moments 14% too large on average, and gave moments to 13 of 22 that have no magnetic order. Its competing phases and elements may have used any of our builds. Put on one zero, their energies agreed within 0.13 meV per atom in nine of ten, but about one magnetic run in fifty ended in another state."}, "notes": ["The moments are spins alone, and a site's is that within a sphere whose radius is about 0.4 of its atom's shortest bond.", "r²SCAN puts the magnetic metals Cr, Fe and Co too low in energy beside many of their compounds, so one that has been made can seem unstable, most of all where that element is among its competing phases.", "Plain r²SCAN's moments in the antiferromagnetic metals that we tested were about right where the measured ones are large, but 1 to 2 μB too high where those are about 2 μB or less. Plain r²SCAN also gives moments, small or large, to many metals that have no magnetic order."], "caution": "Some of these results are doubtful; see the notes after them.", "values": {"magnetic_order": "antiferromagnetic", "kind_of_order_is_decided_in_this_method": true, "net_moment_μB_per_formula_unit": 0.0, "site_moments_μB": {"La": [0.21, -0.21, 0.13, -0.13, 0.0], "Fe": [2.39, -2.39, 2.24, -2.24]}, "list_of_orders": [{"order": "the ground state's order (spins opposed in none of the Fe–Fe pairs at 2.21 Å and 1/3 at 4.17 Å)", "energy_meV_per_magnetic_atom": -19.7}, {"order": "spins opposed in none of the Fe–Fe pairs at 2.21 Å and 2/3 at 4.17 Å", "energy_meV_per_magnetic_atom": -3.2}, {"order": "parallel spins", "energy_meV_per_magnetic_atom": 0}, {"order": "spins opposed in none of the Fe–Fe pairs at 2.21 Å and all at 4.17 Å", "energy_meV_per_magnetic_atom": 60}, {"order": "spins opposed in all of the Fe–Fe pairs at 2.21 Å and half at 4.17 Å", "energy_meV_per_magnetic_atom": 246}]}, "structure": {"cell": {"a": 10.233}, "sites": [["La", "24g", 0, 0.1936, 0.2962], ["Fe", "12e", 0.1084, 0, 0.5], ["Ge", "2a", 0, 0, 0]], "relaxed_in": "r²SCAN", "starting_structure": "a guess, made by putting other elements into a known structure and scaling its cell"}, "ground_state": {"method": "r²SCAN", "program": "dft", "energy_above_hull_meV_per_atom": 191}, "notes_on_the_results": {"notes": ["By their coarse meshes of k-points, the list's energies can be several meV off.", "Spins are parallel out to 2.22 Å, and opposed in 1/3 of the Fe–Fe pairs at 4.16 Å. The spins form alternating (100) layers, 1.1 to 2.9 Å apart.", "This is the lowest state found from 13 collinear starts. The list's distances and energies, per Fe, are from rougher runs with fewer k-points, on the structure relaxed from parallel spins. With the two compared states relaxed and with the full k-points, this state lies 26 meV per Fe below parallel spins. The list leaves out further states, from +82 up.", "By our own fit to the orders' energies, the couplings compete. So a non-collinear order, which this search leaves out, may be lower.", "In its magnetic order, a distortion strains the crystal by up to 1.9% and shifts atoms by up to 0.10 Å, which is averaged out in the structure that is given."]}}